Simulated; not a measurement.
{"material": "Al3Hf", "structure_type": "D022", "space_group": "I4/mmm (139)", "method": "Plane-wave PAW DFT, on a perfect, fully ordered crystal. r²SCAN, PBEsol and RPBE each relaxed it at 0 K within its space group, and searched its primitive cell for a lower electronic or magnetic state. Each keeps its own lattice. The main method is r²SCAN, whose lattice and moments any further method takes, with no such search. Spin–orbit coupling is left out unless it's named. Each film or square line is a flawless single crystal at 295 K, with the bulk's bands, and with walls that are assumed to scatter every electron diffusely. Grain boundaries, liners, surface states and confinement are left out, so the narrowest widths only show that model's limit. It's solved in the relaxation-time approximation, in which each state takes the transport time of the nearest patch of the Fermi surface in the bulk's full Boltzmann solution for scattering by phonons. A mean is over 192 evenly spread orientations, as for long grains in series.", "lab_check": "This model passed its lab check on elemental metals' films. With diffuse faces the main method differed from 16 measured rises in resistivity of thin single-crystal films, of 6 elemental metals and nearly all from one laboratory, by 39% on average (12 too low), where our limit for passing is 50%, and gave about half of the one magnet's. It differed from 12 less certain values by a factor of 1.5 on average. An earlier study of this model missed a stricter limit on more films. Lines are unchecked. No compound has a firm check.", "conventional_cell_by_method": {"r²SCAN": {"a_A": 3.922, "c_A": 8.8561}, "PBEsol": {"a_A": 3.9128, "c_A": 8.8338}, "RPBE": {"a_A": 3.9738, "c_A": 8.9656}}, "primitive_cell_in_r²SCAN": {"vectors_A": [[-1.961, 1.961, 4.4281], [1.961, -1.961, 4.4281], [1.961, 1.961, -4.4281]], "fractional_sites": [["Hf", 0.0, 0.0, 0.0], ["Al", 0.5, 0.5, 0.0], ["Al", 0.25, 0.75, 0.5], ["Al", 0.75, 0.25, 0.5]]}, "largest_difference_from_a_fuller_solution_on_the_Cartesian_axes_at_5_to_20_nm_percent": {"r²SCAN": 0.8, "PBEsol": 1.0, "RPBE": 0.9, "r²SCAN with spin–orbit coupling": 1.0}, "widths_nm": [2, 3, 4, 5, 7, 10, 15, 20, 30, 50], "mean_resistivity_uohm_cm": {"r²SCAN": {"bulk": 9.35, "film": [39.8, 30.9, 26.1, 23.1, 19.4, 16.5, 14.2, 12.9, 11.7, 10.7], "line": [81.3, 57.7, 45.8, 38.6, 30.2, 23.9, 18.9, 16.4, 14.0, 12.0]}, "PBEsol": {"bulk": 9.74, "film": [40.3, 31.3, 26.5, 23.5, 19.8, 16.9, 14.5, 13.3, 12.1, 11.1], "line": [81.5, 58.0, 46.1, 38.9, 30.6, 24.2, 19.3, 16.8, 14.3, 12.4]}, "RPBE": {"bulk": 10.6, "film": [42.1, 32.8, 27.8, 24.7, 20.9, 17.9, 15.5, 14.2, 12.9, 11.9], "line": [84.1, 59.9, 47.7, 40.4, 31.8, 25.4, 20.3, 17.8, 15.2, 13.2]}, "r²SCAN with spin–orbit coupling": {"bulk": 9.48, "film": [40.3, 31.2, 26.4, 23.3, 19.7, 16.7, 14.3, 13.1, 11.8, 10.8], "line": [82.1, 58.3, 46.3, 39.0, 30.6, 24.2, 19.2, 16.6, 14.1, 12.2]}}, "least_and_most_of_the_orientations_tried_in_r²SCAN_uohm_cm": {"film": {"5 nm": [15.8, 29.9], "10 nm": [12.6, 20.2], "20 nm": [10.9, 14.6]}, "line": {"5 nm": [28.0, 45.2], "10 nm": [18.6, 27.1], "20 nm": [13.8, 17.9]}}, "by_top_face_in_r²SCAN_uohm_cm": {"(001), with the current along [100]": {"film": {"5 nm": 20.7, "10 nm": 15.2, "20 nm": 12.2}, "line": {"5 nm": 44.3, "10 nm": 26.8, "20 nm": 17.7}}, "(001), with the current at right angles to [100]": {"film": {"5 nm": 20.7, "10 nm": 15.2, "20 nm": 12.2}, "line": {"5 nm": 44.3, "10 nm": 26.8, "20 nm": 17.7}}, "(100), with the current along [010]": {"film": {"5 nm": 29.9, "10 nm": 20.2, "20 nm": 14.6}, "line": {"5 nm": 44.4, "10 nm": 26.8, "20 nm": 17.7}}, "(100), with the current at right angles to [010]": {"film": {"5 nm": 24.1, "10 nm": 17.5, "20 nm": 13.8}, "line": {"5 nm": 36.5, "10 nm": 23.8, "20 nm": 17.0}}, "(110), with the current along [1-11]": {"film": {"5 nm": 19.7, "10 nm": 15.1, "20 nm": 12.5}, "line": {"5 nm": 40.2, "10 nm": 24.8, "20 nm": 17.0}}, "(110), with the current at right angles to [1-11]": {"film": {"5 nm": 17.0, "10 nm": 13.4, "20 nm": 11.4}, "line": {"5 nm": 33.9, "10 nm": 21.8, "20 nm": 15.5}}, "(101), with the current along [010]": {"film": {"5 nm": 28.6, "10 nm": 19.4, "20 nm": 14.2}, "line": {"5 nm": 44.5, "10 nm": 26.9, "20 nm": 17.8}}, "(101), with the current at right angles to [010]": {"film": {"5 nm": 24.9, "10 nm": 17.6, "20 nm": 13.7}, "line": {"5 nm": 41.6, "10 nm": 25.6, "20 nm": 17.5}}, "(111), with the current along [1-10]": {"film": {"5 nm": 15.8, "10 nm": 12.6, "20 nm": 10.9}, "line": {"5 nm": 28.0, "10 nm": 18.6, "20 nm": 13.8}}, "(111), with the current at right angles to [1-10]": {"film": {"5 nm": 24.3, "10 nm": 17.5, "20 nm": 13.7}, "line": {"5 nm": 40.1, "10 nm": 24.9, "20 nm": 17.2}}}, "mean_resistivity_of_a_10_nm_line": {"range_across_methods_as_percent_of_their_mean": 6.0, "over_copper's_in_the_same_functional": {"r²SCAN": 2.94, "PBEsol": 3.02, "RPBE": 2.92, "r²SCAN with spin–orbit coupling": 2.98}}, "mean_resistivity_of_a_5_nm_line": {"range_across_methods_as_percent_of_their_mean": 4.6, "over_copper's_in_the_same_functional": {"r²SCAN": 2.66, "PBEsol": 2.71, "RPBE": 2.62, "r²SCAN with spin–orbit coupling": 2.69}}, "run_times": ["r²SCAN relaxation of the crystal, with a search for lower electronic states, in the DFT code (4 atoms): 205 s on 16 vCPUs (AMD EPYC).", "PBEsol relaxation of the crystal, with a search for lower electronic states, in the DFT code (4 atoms): 96 s on 32 vCPUs (AMD EPYC).", "RPBE relaxation of the crystal, with a search for lower electronic states, in the DFT code (4 atoms): 106 s on 32 vCPUs (AMD EPYC).", "r²SCAN phonons and phonon-limited resistivity, in the DFT code (4 atoms): 999 s on 32 vCPUs (Intel Xeon).", "PBEsol phonons and phonon-limited resistivity, in the DFT code (4 atoms): 346 s on 32 vCPUs (AMD EPYC).", "RPBE phonons and phonon-limited resistivity, in the DFT code (4 atoms): 632 s on 32 vCPUs (AMD EPYC).", "r²SCAN with spin–orbit coupling phonons and phonon-limited resistivity, in the DFT code (4 atoms): 3,631 s on 32 vCPUs (AMD EPYC)."]}